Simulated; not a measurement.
{"what": "The passage of one Cs atom through monolayer 1H-WSe₂ with two Se vacancies, one in each face and as close as they can be.", "series": ["Metals through monolayer 1H-WSe₂ with two Se vacancies, one in each face and as close as they can be (the metal changes)", "Cs through openings in monolayer 1H-WSe₂ (the opening changes)", "Cs through sheets with two chalcogen vacancies, one in each face and as close as they can be (the sheet changes)"], "method": "Plane-wave PAW DFT in our DFT code, with a smooth cutoff about 450 eV, Gaussian smearing of 0.01 eV, a dipole correction and a search for lower electronic states at each minimum and top. Structures, and every value that names no other method, are from r²SCAN+rVV10 on Γ alone, at its own lattice constant. The values of HSE06+rVV10, rev-vdW-DF2, RPBE are single points at those structures, and not their own minima or saddles. HSE06's rVV10 has our DFT code's own fitted damping. RPBE has no dispersion. Each value under energies includes the change that r²SCAN+rVV10 gave on a Γ-centred 3×3 k-mesh. The periodic cell is neutral, with one guest, and the sheet free-standing, with no substrate, metal film or field. Energies are static, with no zero-point or thermal terms, and with collinear spin and no spin–orbit coupling.", "search": "The learned potential PET-MAD-S 1.6 proposed the structures: it dropped the atom on up to ten spots of each face (or of one, where they're alike) and put it at 16 random places in the sheet, all within 2.5 Å of the defect's middle, and relaxed 8 ways through, of which 3 had their minima relaxed in DFT. The minima and tops given here were then relaxed in r²SCAN+rVV10, with every atom free and the cell fixed, the tops by a climbing elastic band. The atom was also dropped into the widest channel in r²SCAN+rVV10 itself. The path is the lowest over all those hops, which may be joined through copies by symmetry. Hops that looked far lower than the highest weren't climbed. No path was tried on which the atom stays behind in place of one of the sheet's, so a lower route may exist.", "lab_check": "The barriers are unchecked, as we found no measured one for a metal's passage through a known opening. Against related measurements, mostly on supported sheets or bulk crystals, r²SCAN+rVV10 missed two of our marks. Taking a top under the free atom's energy plus 0.3 eV as passable, it gave 4 of 5 reported outcomes (3 of them inferred with DFT's help), but not the only one that was blocked, Au at bilayer silica. For K on graphene it gave a binding 46% (0.46 eV) stronger, and a height just over 7% lower, than those on graphite, against marks of 25% and 7%. It met our marks on 6 bond lengths in graphene's holes (1.2% off on average; 4 are EXAFS fits of N-doped carbon powders) and on adatoms' sites and magnetism (5 of 6 right, but not Co's site).", "known_errors": "The search can miss a lower path or minimum. A second one, with other random starts and twice the effort, moved 5 of 58 random cases' barriers by over 0.1 eV: one down by 0.4 eV (53%), and four up by 8 to 14%. Another learned potential led DFT to a barrier over 0.1 eV lower in 2 of 27 (by 4 to 5%), and to such a deeper minimum in 1 of 28 (by 7% of its binding). Cells about twice as large moved 10 barriers by 0.05 eV on average (1.5% of their mean, but 45% of the smallest), and their binding energies by up to 7%, though the cases that depend most on the k-mesh weren't among them. In 4 cases VASP, on the same structures, differed by up to 0.02 eV in the barrier (at most 8%) and up to 0.13 eV in the binding energy (29% of that one).", "definitions": "A minimum counts if the guest has pulled none of the sheet's atoms from its place and lies within 3.3 Å of the defect's axis, or else only where no other was found. A landing is the lowest such one that an atom dropped from that side relaxed into, which can lie within the sheet, or at which the proposed paths stopped at over 2.2 Å from the middle on that side, if the way from there has the same top. A barrier is the path's top over that landing, so it leaves out the energy to get away again afterwards. The binding energy is the free atom's and the empty sheet's, less that of the deepest minimum that counts, which needn't lie on the path. A height is over the sheet's middle plane, as that lies about the atom. The solid metal is bcc Cs.", "empty_sheet": {"cell": "W27Se52", "unstrained_lattice_constant_A": 3.299, "faces_are_alike": true, "widest_straight_channel_radius_to_the_nuclei_A": 1.79, "cell_moment_muB": {"r²SCAN+rVV10": 0.0, "HSE06+rVV10": 0.0, "rev-vdW-DF2": 0.0, "RPBE": 0.0}, "highest_filled_and_lowest_empty_level_from_the_upper_vacuum_eV": {"r²SCAN+rVV10": [-5.39, -4.09], "HSE06+rVV10": [-5.62, -3.93]}, "about": "This is the lowest form that was found from starts near the plain cut. One whose atoms have hopped to other sites could be lower.", "largest_move_as_the_opening_relaxed_A": 0.29}, "free_atom_moment_muB": {"r²SCAN+rVV10": 1.0, "HSE06+rVV10": 1.0, "rev-vdW-DF2": 1.0, "RPBE": 1.0}, "energies": {"barrier_from_above_eV": {"r²SCAN+rVV10": 6.36, "HSE06+rVV10": 5.39, "rev-vdW-DF2": 6.77, "RPBE": 7.43}, "binding_energy_eV": {"r²SCAN+rVV10": 2.67, "HSE06+rVV10": 2.71, "rev-vdW-DF2": 2.3, "RPBE": 1.76}, "top_over_the_free_atom_eV": {"r²SCAN+rVV10": 3.69, "HSE06+rVV10": 2.69, "rev-vdW-DF2": 4.47, "RPBE": 5.67}, "deepest_minimum_over_the_solid_metal_eV": {"r²SCAN+rVV10": -1.89}, "top_over_the_solid_metal_eV": {"r²SCAN+rVV10": 4.47}, "deepest_minimum_over_an_adatom_on_the_perfect_sheet_eV": {"r²SCAN+rVV10": -1.21, "HSE06+rVV10": -1.29, "rev-vdW-DF2": -1.18, "RPBE": -1.13}, "top_over_an_adatom_on_the_perfect_sheet_eV": {"r²SCAN+rVV10": 5.15, "HSE06+rVV10": 4.1, "rev-vdW-DF2": 5.59, "RPBE": 6.3}}, "agreement": {"barrier_from_above": "The 4 functionals span 2.04 eV (32% of r²SCAN+rVV10's value), and agree on the sign.", "binding_energy": "The 4 functionals span 0.95 eV (36% of r²SCAN+rVV10's value), and agree on the sign.", "top_over_the_free_atom": "The 4 functionals span 2.98 eV (81% of r²SCAN+rVV10's value), and agree on the sign."}, "rates": {"about": "log₁₀ of the passages a second of an atom at the upper landing, by Arrhenius's law with an assumed, and not calculated, attempt frequency of 10¹³ per second. It leaves out getting away on the far side, and the atom's leaving by easier ways.", "at_100_C": {"r²SCAN+rVV10": -72.9, "HSE06+rVV10": -59.8, "rev-vdW-DF2": -78.4, "RPBE": -87.3, "spread_in_decades": 27.6}, "at_400_C": {"r²SCAN+rVV10": -34.6, "HSE06+rVV10": -27.4, "rev-vdW-DF2": -37.7, "RPBE": -42.6, "spread_in_decades": 15.3}}, "landing_from_above": {"height_A": 3.76, "nearest_neighbours_A": {"Se": [3.79, 3.79, 3.79, 3.79, 3.83, 3.83], "W": [4.07, 4.11, 4.11]}, "guest_hirshfeld_moment_muB": 0.01, "guest_bader_charge_e": 0.86, "largest_move_of_a_sheet_atom_A": 0.11, "cell_moment_muB": {"r²SCAN+rVV10": 1.0, "HSE06+rVV10": 1.0, "rev-vdW-DF2": 1.0, "RPBE": 1.0}, "highest_filled_and_lowest_empty_level_from_the_upper_vacuum_eV": {"r²SCAN+rVV10": [-3.8, -3.37], "HSE06+rVV10": [-4.08, -3.23]}}, "top_of_the_path": {"height_A": -0.83, "nearest_neighbours_A": {"W": [3.4, 3.41, 3.44, 4.16, 4.18, 4.2], "Se": [3.52, 3.54, 3.55, 3.56, 3.56, 3.56]}, "guest_hirshfeld_moment_muB": 0.02, "guest_bader_charge_e": 0.72, "sheet_bonds_opened": ["W–W from 2.80 to 5.75 Å", "W–W from 2.80 to 5.75 Å", "W–W from 2.81 to 5.75 Å"], "sheet_bonds_made": ["Se–W from 4.40 to 2.69 Å", "Se–W from 4.40 to 2.67 Å", "Se–W from 4.40 to 2.68 Å", "Se–W from 4.40 to 2.66 Å", "Se–W from 4.40 to 2.69 Å", "Se–W from 4.40 to 2.67 Å"], "largest_move_of_a_sheet_atom_A": 1.7, "cell_moment_muB": {"r²SCAN+rVV10": 1.0, "HSE06+rVV10": 1.0, "rev-vdW-DF2": 3.0, "RPBE": 3.0}, "highest_filled_and_lowest_empty_level_from_the_upper_vacuum_eV": {"r²SCAN+rVV10": [-4.36, -4.16], "HSE06+rVV10": [-4.63, -4.04]}, "energy_of_bending_the_sheet_alone_eV": 5.99}, "path": {"about": "From above to below, in r²SCAN+rVV10, without the finer mesh. Energies count from the landing from above, and the images' include the smearing's entropy.", "steps": [{"minimum_eV": 0.0, "height_A": 3.76, "nearest_neighbours_A": {"Se": [3.79, 3.79, 3.79, 3.79, 3.83, 3.83], "W": [4.07, 4.11, 4.11]}}, {"hop": "climbed", "top_eV": 5.59, "images_height_A": [3.76, 3.62, 3.55, 3.51, 3.27, 3.19, 3.17], "images_eV": [0.0, 0.85, 3.13, 3.1, 4.26, 5.59, 5.29], "images_cell_moment_muB": [1.0, 1.0, 1.0, 1.0, 1.0, 1.0, 3.0]}, {"minimum_eV": 5.29, "height_A": 3.17, "nearest_neighbours_A": {"Se": [3.63, 3.63, 3.68, 3.68, 3.71, 3.72], "W": [3.89]}}, {"hop": "climbed", "top_eV": 6.04, "images_height_A": [3.17, 3.01, 2.97, 2.94, 2.87], "images_eV": [5.29, 5.47, 6.04, 5.85, 5.8], "images_cell_moment_muB": [3.0, 3.0, 3.0, 1.0, 1.0]}, {"minimum_eV": 5.8, "height_A": 2.87, "nearest_neighbours_A": {"Se": [3.58, 3.58, 3.61, 3.63, 3.63, 3.63]}}, {"hop": "climbed", "top_eV": 6.35, "images_height_A": [2.87, 2.12, 1.4, 0.58, -0.15, -0.83, -1.59, -2.11, -2.87], "images_eV": [5.8, 5.95, 6.23, 6.32, 6.26, 6.35, 6.16, 5.96, 5.8], "images_cell_moment_muB": [1.0, 1.0, 1.0, 1.0, 1.0, 1.0, 1.0, 1.0, 1.0], "its_dips_relaxed": [{"minimum_eV": 6.26, "height_A": 0.0, "nearest_neighbours_A": {"W": [3.27, 3.3, 3.39], "Se": [3.71, 3.71, 3.72, 3.72, 3.81, 3.81, 3.81, 3.81, 3.83]}}]}, {"minimum_eV": 5.8, "height_A": -2.87, "nearest_neighbours_A": {"Se": [3.58, 3.58, 3.61, 3.63, 3.63, 3.63]}}, {"hop": "a copy of another by symmetry", "top_eV": 6.04, "images_height_A": [-2.87, -2.94, -2.97, -3.01, -3.17], "images_eV": [5.8, 5.85, 6.04, 5.47, 5.29], "images_cell_moment_muB": [1.0, 1.0, 3.0, 3.0, 3.0]}, {"minimum_eV": 5.29, "height_A": -3.17, "nearest_neighbours_A": {"Se": [3.63, 3.63, 3.68, 3.68, 3.71, 3.72], "W": [3.89]}}, {"hop": "climbed", "top_eV": 5.59, "images_height_A": [-3.17, -3.19, -3.27, -3.49, -3.6, -3.63, -3.76], "images_eV": [5.29, 5.59, 4.27, 3.11, 2.94, 0.87, 0.0], "images_cell_moment_muB": [3.0, 1.0, 1.0, 1.0, 1.0, 1.0, 1.0]}, {"minimum_eV": 0.0, "height_A": -3.76, "nearest_neighbours_A": {"Se": [3.79, 3.79, 3.79, 3.79, 3.83, 3.83], "W": [4.07, 4.11, 4.11]}}], "crosses_this_far_from_the_axis_A": 0.1, "higher_paths_tops_eV": [7.24, 7.56]}, "structures": {"about": "Cartesian positions in Å, from r²SCAN+rVV10, of the guest and of 24 of the sheet's atoms about its way.", "cell": [[14.846, 8.572, 0.0], [-14.846, 8.572, 0.0], [0.0, 0.0, 17.0]], "empty": ["W 3.25 -1.87 0.00", "W 1.40 0.81 0.00", "Se 3.16 0.02 1.65", "Se 3.16 0.02 -1.65", "W 4.89 0.95 0.00", "W -1.40 0.81 0.00", "W -3.27 3.76 0.00", "Se -1.59 2.73 1.65", "Se -1.59 2.73 -1.65", "W 0.00 3.75 0.00", "Se 1.59 2.73 1.65", "Se 1.59 2.73 -1.65", "W 3.27 3.76 0.00", "W -1.62 -4.71 0.00", "W -3.25 -1.87 0.00", "Se -1.56 -2.74 1.65", "Se -1.56 -2.74 -1.65", "W 1.62 -4.71 0.00", "W 0.00 -1.62 0.00", "Se 1.56 -2.74 1.65", "Se 1.56 -2.74 -1.65", "W -4.89 0.95 0.00", "Se -3.16 0.02 1.65", "Se -3.16 0.02 -1.65"], "landing_from_above": ["Cs 0.01 0.00 3.75", "W 3.24 -1.87 0.00", "W 1.39 0.91 -0.01", "Se 3.15 0.03 1.64", "Se 3.16 0.03 -1.65", "W 4.89 0.96 0.00", "W -1.36 0.78 0.00", "W -3.26 3.75 0.00", "Se -1.57 2.73 1.65", "Se -1.57 2.72 -1.65", "W 0.02 3.78 0.00", "Se 1.61 2.78 1.67", "Se 1.61 2.78 -1.67", "W 3.28 3.78 0.00", "W -1.63 -4.73 0.00", "W -3.26 -1.91 0.00", "Se -1.60 -2.78 1.67", "Se -1.60 -2.79 -1.67", "W 1.61 -4.72 0.00", "W -0.10 -1.66 -0.01", "Se 1.55 -2.74 1.64", "Se 1.55 -2.75 -1.65", "W -4.88 0.95 0.00", "Se -3.15 0.00 1.65", "Se -3.15 0.00 -1.65"], "top_of_the_path": ["Cs 0.02 -0.01 -0.85", "W 3.55 -2.05 -0.03", "W 2.87 1.66 -0.04", "Se 3.35 -0.14 1.64", "Se 3.43 -0.15 -1.72", "W 5.20 0.64 -0.01", "W -2.87 1.66 -0.02", "W -3.16 4.20 0.00", "Se -1.55 3.00 1.65", "Se -1.58 3.05 -1.70", "W 0.01 4.09 -0.02", "Se 1.57 2.99 1.64", "Se 1.60 3.06 -1.72", "W 3.17 4.20 -0.01", "W -2.05 -4.84 0.00", "W -3.55 -2.06 -0.02", "Se -1.81 -2.84 1.64", "Se -1.86 -2.90 -1.70", "W 2.06 -4.84 0.00", "W 0.00 -3.32 -0.03", "Se 1.82 -2.85 1.64", "Se 1.86 -2.91 -1.71", "W -5.22 0.64 0.00", "Se -3.38 -0.15 1.65", "Se -3.44 -0.16 -1.70"]}, "run_times": ["relaxation with r²SCAN+rVV10 in our DFT code (3 atoms): 8 s on 8 vCPUs (AMD EPYC).", "starting structures, relaxed by the learned potential PET-MAD-S 1.6 (79 atoms): 44 s on 4 vCPUs (AMD EPYC).", "r²SCAN+rVV10 relaxations in our DFT code, with searches for lower electronic states, 21 runs (79 to 80 atoms): 139 to 1,531 s each on 16 vCPUs (AMD EPYC, Intel Xeon, Intel Xeon 6975P-C, Intel Xeon Platinum 8488C).", "a search for resting places and paths, by the learned potential PET-MAD-S 1.6 (80 atoms): 1,176 s on 8 vCPUs (Intel Xeon).", "r²SCAN+rVV10 climbing elastic band in our DFT code, with a search for lower electronic states at its top, 6 runs (80 atoms): 1,334 to 2,186 s each on 16 vCPUs (AMD EPYC).", "single points in our DFT code, with searches for lower electronic states, by r²SCAN+rVV10, rev-vdW-DF2, RPBE, 4 runs (1 to 80 atoms): 65 to 8,281 s each on 16 vCPUs (AMD EPYC, AMD EPYC 9755, Intel Xeon).", "HSE06+rVV10 single point in our DFT code, started from r²SCAN+rVV10's, with searches for lower electronic states, 2 runs (80 atoms): 41 to 107 s each on one H100.", "single points in our DFT code, with searches for lower electronic states, by r²SCAN+rVV10 (79 atoms): 1,013 s on 16 vCPUs (Intel Xeon).", "HSE06+rVV10 single point in our DFT code, started from r²SCAN+rVV10's, with searches for lower electronic states, 2 runs (1 to 79 atoms): 26 to 45 s each on one H200.", "r²SCAN+rVV10 relaxation of the solid metal in our DFT code (1 atoms): 25 s on 8 vCPUs (Intel Xeon)."]}